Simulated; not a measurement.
{"formula": "SrBi2HfO6", "space_group": "R3", "property": "electronic permittivity and Born charges", "method": {"name": "HSE06 perturbation theory, with the ions held, on the structure from r²SCAN", "program": "dft", "known_error": "In our tests of HSE06 on 19 crystals without moments, the electronic permittivity was typically 2% from the measured one, and at worst 35% too low."}, "notes": ["The indices and the reflectance, at normal incidence, hold well below the gap and above the vibrations, and the polarisability is by Clausius and Mossotti's relation. A single permittivity is a mean over directions, and the single index and the reflectance follow from the mean electronic permittivity. The principal indices are listed lowest first, and the birefringence is their spread.", "Tensors have x along a and y in the plane of a and b, and a Born tensor is that of the atom at its site's listed position, with a row for each direction of the field. An element's sites are numbered in the structure's order.", "The structure's stability wasn't tested in HSE06.", "The values leave out spin–orbit coupling.", "The remaining notes are on the crystal's structure and ground state.", "With spin–orbit coupling a gap in r²SCAN is usually too narrow, so it needn't be nearer the real one than the gap without."], "caution": "The crystal's structure or ground state is in some doubt; see the notes after the results.", "values": {"electronic_permittivity": 4.75, "refractive_index": 2.18, "principal_refractive_indices": [2.14, 2.199, 2.199], "birefringence": 0.059, "reflectance_below_the_gap": 0.138, "electronic_polarisability_Å3_per_formula_unit": 20.9, "electronic_permittivity_tensor": [[4.83, 0, 0], [0, 4.83, 0], [0, 0, 4.58]], "born_charges_e": [{"site": "Bi1", "mean": 4.37, "tensor": [[4.17, 0.5, 0], [-0.5, 4.17, 0], [0, 0, 4.76]]}, {"site": "Bi2", "mean": 4.67, "tensor": [[5.03, -0.56, 0], [0.56, 5.03, 0], [0, 0, 3.93]]}, {"site": "Sr", "mean": 2.61, "tensor": [[2.7, 0.09, 0], [-0.09, 2.7, 0], [0, 0, 2.43]]}, {"site": "Hf", "mean": 4.61, "tensor": [[4.84, 0.14, 0], [-0.14, 4.84, 0], [0, 0, 4.15]]}, {"site": "O1", "mean": -2.67, "tensor": [[-2.8, -0.99, 0.93], [-0.7, -2.52, 0.26], [0.8, 0.1, -2.69]]}, {"site": "O2", "mean": -2.75, "tensor": [[-3.22, 0.64, 0.42], [0.46, -2.63, 0.8], [0.44, 0.94, -2.39]]}]}, "structure": {"cell": {"a": 6.015, "c": 15.066}, "sites": [["Bi", "3a", 0, 0, 0], ["Bi", "3a", 0, 0, 0.4995], ["Sr", "3a", 0, 0, 0.7211], ["Hf", "3a", 0, 0, 0.2084], ["O", "9b", 0.0742, 0.4116, 0.7722], ["O", "9b", 0.0733, 0.7348, 0.2654]], "relaxed_in": "r²SCAN", "starting_structure": "a guess, made by putting other elements into a known structure and scaling its cell"}, "ground_state": {"method": "r²SCAN", "program": "dft", "energy_above_hull_meV_per_atom": 103, "magnetic_order": "none"}, "notes_on_the_results": {"notes": ["The remaining notes are on the crystal's structure and ground state.", "In a separate calculation of its elastic constants at 0 K, a strain lowered the structure's energy, so it came out mechanically unstable. These values are for it undistorted.", "The crystal's relaxation moved far from the starting structure.", "Without spin–orbit coupling, a wide gap in r²SCAN of an oxide of Bi is typically within about 10% of the measured edge of absorption."]}, "run_times": {"this_property": ["HSE06 single point (10 atoms, 16 k-points): 9 s on 16 vCPUs (AMD EPYC).", "HSE06 DFPT permittivity and Born charges with their ground state (10 atoms, 16 k-points, further k-points of its own for the field's response): 29 s on 16 vCPUs (AMD EPYC).", "Together these used 10 vCPU-minutes."]}}